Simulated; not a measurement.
{"formula": "Sr2MnHfSe5", "space_group": "Cmc2_1", "property": "orbital make-up of the electronic states", "method": {"name": "r²SCAN+rVV10, with Löwdin's projections of the states", "program": "our DFT code", "known_error": "In our tests on 61 crystals, our DFT code and VASP agreed within 0.05 eV on a centre and 1 point on a share nine times in ten, but another choice of orbitals often changes a share by 10 to 60% of itself, and typically moves a centre by 0.1 eV, or by 0.3 for an early metal's d and 0.7 for a metal's p."}, "notes": ["Our DFT code projects the states on free atoms' orbitals, made orthogonal by Löwdin's method, and our own script averages over energy, so counts and shares are approximate.", "A shell's centre is the mean energy of the middle 80% of its filled states, over all its element's atoms, and its marks are the means around their 10% and 90% points. Its count includes its share of the bonds, so a formally empty shell has one too.", "Energies are from the valence-band top, and states are counted down to −12 eV, or −17 for Hf 5d and Se 4p. A shell may have gaps between its marks, so its centre is a mean and needn't be a level. Weight in a distant band can pull a mark far out, and the centre too.", "The shares of the highest filled and the lowest empty state are means over any states that are degenerate with them. Those within 0.3 eV can differ, since a flatter band nearby can outweigh that state.", "The rest of the states lies in shells that aren't named, such as most elements' outer s, or in no orbital, as between the atoms. Most metals' empty p shells aren't projected on, so their neighbours' counts and shares take in part of that weight.", "The empty d shell of Sr is projected on for the shares, and not for the counts.", "The d shell of Sr is wide enough to take in part of the neighbours' states, so its weight in the filled states can be too high.", "These states are calculated without spin–orbit coupling, which would split Hf 5d and Se 4p.", "The remaining notes are on the crystal's structure and ground state.", "Without a U, the gap in r²SCAN+rVV10 of a compound with moments on an open d shell can be several times too narrow.", "r²SCAN+rVV10 can choose the wrong magnetic order, or give one to a crystal that really has none."], "structure": {"cell": {"a": 4.048, "b": 17.795, "c": 12.902}, "sites": [["Sr", "4a", 0, 0.1047, 0], ["Sr", "4a", 0, 0.1262, 0.364], ["Mn", "4a", 0, 0.4401, 0.2342], ["Hf", "4a", 0, 0.211, 0.6542], ["Se", "4a", 0, 0.0618, 0.6225], ["Se", "4a", 0, 0.2808, 0.0139], ["Se", "4a", 0, 0.3016, 0.297], ["Se", "4a", 0, 0.3574, 0.6757], ["Se", "4a", 0, 0.5015, 0.4028]], "relaxed_in": "r²SCAN+rVV10", "starting_structure": "a calculated one from the Alexandria database"}, "values": {"filled_shells": {"Mn 3d": {"electrons_per_atom": 5.4, "centre_eV": -2.45, "lower_mark_eV": -3.7, "upper_mark_eV": -0.5}, "Hf 5d": {"electrons_per_atom": 2.6, "centre_eV": null, "lower_mark_eV": null, "upper_mark_eV": -1.5}, "Se 4p": {"electrons_per_atom": 5.0, "centre_eV": -2.3, "lower_mark_eV": -4.0, "upper_mark_eV": -0.7}}, "shares_within_0.3_eV_of_the_valence_band_top_percent": {"Se 4p": 68, "Mn 3d": 22, "Sr 4d": 3, "Hf 5d": 3, "the rest": 4}, "shares_within_0.3_eV_of_the_conduction_band_bottom_percent": {"Hf 5d": 70, "Se 4p": 9, "Sr 4d": 8, "Mn 3d": 2, "the rest": 11}, "shares_of_the_highest_filled_state_percent": {"Se 4p": 75, "Mn 3d": 19, "Sr 4d": 2, "Hf 5d": 1, "the rest": 3}, "shares_of_the_lowest_empty_state_percent": {"Hf 5d": 69, "Sr 4d": 12, "Se 4p": 6, "Mn 3d": 2, "the rest": 11}}, "ground_state": {"method": "r²SCAN+rVV10", "program": "our DFT code", "energy_above_hull_meV_per_atom": 29, "magnetic_order": "antiferromagnetic"}, "notes_on_the_results": {"notes": ["Part of Hf 5d lies far down, among the s bands, which pull its lower mark down to −10.4 eV, and can pull its centre too, which comes out at −3.48 eV, so neither is given as a value."]}, "run_times": {"this_property": ["Our DFT code, r²SCAN+rVV10 single point with density of states, 2 runs (36 atoms, 48 k-points, 245-point k-mesh for the density of states, spin-polarised): 20 to 22 min each on 16 vCPUs (AMD EPYC).", "Of these, the runs added for the analysis of the shells (methods run: r²SCAN+rVV10) used 5.9 vCPU-hours.", "Of these, the runs added for the analysis of the band edges (methods run: r²SCAN+rVV10) used 5.4 vCPU-hours.", "A calculation may also rest on runs that weren't added for it."]}}